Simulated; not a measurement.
{"formula": "Hf4Cu2In5", "space_group": "P2/m", "property": "electric field gradients and quadrupole couplings", "method": {"name": "r²SCAN", "program": "dft", "known_error": "In our tests on 74 crystals, none a known magnet or with a U, 83 quadrupole couplings lay typically 10% from the measured ones, but small ones can be far off, and in four salts with nearly degenerate d orbitals Fe's Mössbauer splittings were mostly 1.6 to 3 times too large."}, "notes": ["The gradients are for atoms at rest. Vzz is the tensor's principal value of largest size. A coupling is the size of eQVzz/h, for the isotope's tabulated quadrupole moment Q (Stone, IAEA, INDC(NDS)-0833, 2021). A site's number counts its element's sites in the structure's order.", "Spin–orbit coupling is left out, which can move the gradients at and beside Hf and In. In our tests it moved some heavy elements' by next to nothing, and Bi's in Bi₂Se₃ by over half.", "The gradients are those of the magnetic state, whose order, uneven filling of the orbitals or slight distortion can give a site a gradient or an asymmetry that the structure's symmetry forbids. Where it makes a site's atoms differ, the largest is given. An NQR line leaves out the hyperfine field of that order, which would split it."], "caution": "Some of these results are doubtful; see the notes after them.", "structure": {"cell": {"a": 7.48, "b": 3.211, "c": 9.216, "beta": 94.11}, "sites": [["Hf", "2m", 0.2806, 0, 0.5616], ["Hf", "2m", 0.3154, 0, 0.1436], ["Cu", "2n", 0.4304, 0.5, 0.3698], ["In", "1b", 0, 0.5, 0], ["In", "2n", 0.0441, 0.5, 0.3283], ["In", "2n", 0.3381, 0.5, 0.8534]], "relaxed_in": "r²SCAN", "starting_structure": "a calculated one from the Alexandria database"}, "values": {"sites": {"Hf1": {"Vzz_1e21_V_per_m2": -18.4, "asymmetry": 0.83, "isotope": "177Hf", "quadrupole_coupling_size_MHz": 1498, "highest_NQR_line_MHz": 297}, "Hf2": {"Vzz_1e21_V_per_m2": -18.6, "asymmetry": 0.94, "isotope": "177Hf", "quadrupole_coupling_size_MHz": 1515, "highest_NQR_line_MHz": 294}, "Cu": {"Vzz_1e21_V_per_m2": 3.2, "asymmetry": 0.55, "Vzz_axis": "at 89° to its shortest bond (to Cu)", "isotope": "63Cu", "quadrupole_coupling_size_MHz": 17.0, "highest_NQR_line_MHz": 8.93}, "In1": {"Vzz_1e21_V_per_m2": -15.7, "asymmetry": 0.74, "isotope": "115In", "quadrupole_coupling_size_MHz": 293, "highest_NQR_line_MHz": 46.6}, "In2": {"Vzz_1e21_V_per_m2": -8.1, "asymmetry": 0.37, "isotope": "115In", "quadrupole_coupling_size_MHz": 151, "highest_NQR_line_MHz": 24.9}, "In3": {"Vzz_1e21_V_per_m2": -8.5, "asymmetry": 0.14, "isotope": "115In", "quadrupole_coupling_size_MHz": 159, "highest_NQR_line_MHz": 26.4}}}, "ground_state": {"method": "r²SCAN", "program": "dft", "energy_above_hull_meV_per_atom": 35, "magnetic_order": "ferromagnetic", "kind_of_order_is_decided_in_this_method": false}, "notes_on_the_results": {"notes": ["By Löwdin's projections, Cu's d orbitals hold 9.61 electrons, and dxy + dx²−y² − (dxz + dyz)/2 − dz² is +0.01, with z along the axis of Vzz. These counts move charge from anions to cations, so they compare only between sites with like neighbours, and to about 0.03 electron. A positive imbalance makes Vzz more positive, but uneven p orbitals, which aren't counted, often outweigh it.", "At Hf1, Hf2, In1, In2 and In3, a coarser mesh of k-points may change the gradient by up to a quarter, or by 0.04 × 10²¹ V/m² where it is small.", "Where the asymmetry is near 1, Vzz's sign and axis say little.", "The remaining notes are on the crystal's structure and ground state.", "The magnetic order is undecided, since a rougher run with opposed spins, which are slight within the atomic spheres, ended near or below parallel spins and wasn't followed up. DFT often gives a metal weak moments that the real one lacks, so this one's may not be real."]}, "run_times": {"this_property": ["r²SCAN single point with electric field gradients, 2 runs (11 atoms, spin-polarised): 1.8 min (400 k-points) and 2.9 min (840 k-points) on 16 vCPUs (AMD EPYC).", "r²SCAN single point (11 atoms, 400 k-points, spin-polarised): 2.2 min on 16 vCPUs (AMD EPYC).", "Together these used 1.8 vCPU-hours."]}}